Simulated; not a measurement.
{"formula": "EuBr2", "space_group": "P4/n", "property": "Bader charges", "method": {"name": "r²SCAN+rVV10, with Bader's analysis of the density", "program": "our DFT code", "known_error": "In our tests on over 100 crystals, our DFT code's and VASP's mean charges of an element differed by 0.01 e in the median, and by about 0.3 e at most, in perchlorates, where our DFT code's match a calculation with all the electrons."}, "notes": ["A Bader charge is not an oxidation state: in a salt it's usually smaller, and in an alloy it also counts how the atoms share the space.", "Our own script averages the atoms' charges, and gives any maximum of the density on a bond between two like atoms of a non-metal or metalloid to those atoms.", "The remaining notes are on the crystal's structure and ground state.", "r²SCAN can make the volume of a compound of divalent Eu 5% too small.", "Going by its formulas, the lowest mixture of competing phases holds more trivalent Eu than the crystal does. r²SCAN binds that ion too weakly, and so puts the crystal too low against that mixture, by up to about 40 meV per atom.", "r²SCAN puts europium's filled 4f states too high, so the real gap may be much wider than r²SCAN's.", "r²SCAN+rVV10 can choose the wrong magnetic order, or give one to a crystal that really has none."], "structure": {"origin_choice": 2, "cell": {"a": 11.449, "c": 6.991}, "sites": [["Eu", "2c", 0.25, 0.25, 0.1365], ["Eu", "8g", 0.0896, 0.5993, 0.2494], ["Br", "2a", 0.25, 0.75, 0], ["Br", "2b", 0.25, 0.75, 0.5], ["Br", "8g", 0.0392, 0.3415, 0.3723], ["Br", "8g", 0.0417, 0.1618, 0.8896]], "relaxed_in": "r²SCAN+rVV10", "starting_structure": "a calculated one from the Materials Project"}, "values": {"mean_charges_e": {"Eu": 1.55, "Br": -0.77}, "mean_basin_volumes_Å3": {"Eu": 20.8, "Br": 35.1}}, "ground_state": {"method": "r²SCAN+rVV10", "program": "our DFT code", "energy_above_hull_meV_per_atom": 0, "magnetic_order": "ferromagnetic"}, "run_times": {"this_property": ["Our DFT code, r²SCAN+rVV10 single point with Bader charges (30 atoms, 72 k-points, spin-polarised): 2.0 min on 16 vCPUs (AMD EPYC)."]}}